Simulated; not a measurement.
{"property": "binding energies and charge levels of a defect pair", "host": "α-Al₂O₃", "formula": "Al2O3", "space_group": "R-3c", "defect": "Ge on a site of Al next to Zr on a site of Al", "symbol": "Ge_Al–Zr_Al", "method": "The defects' values and the gaps are calculated by DFT, and not measured. The main ones are the hybrid HSE06's, with PBE0's and r²SCAN's beside them where those were obtained. The program is the DFT code, a plane-wave PAW code, at 420 eV, with one mean-value k-point in each supercell. In every functional the cell is held at r²SCAN's lattice, and the host's sites and the distances between them are r²SCAN's. At each charge r²SCAN relaxed many starts in the small cell (sites, bonds made or broken, spins and random moves), and the best of those in the main cell. HSE06 then relaxed the best few at the charges that might be stable, with further starts where a carrier might settle on one atom. PBE0, whose gap is wider, relaxed HSE06's lowest states again. Charged cells have Kumagai and Oba's correction (Phys. Rev. B 89, 195205), by our own code, with the static permittivity. Band edges are the perfect crystal's in the same functional, a hybrid's from a coarse mesh plus r²SCAN's change to a fine one, and they aren't shifted to the measured gap. As a check of the size, r²SCAN's lowest structures were relaxed again in the large cell. There is no spin–orbit coupling, dispersion term or vibrational energy. Each run's spin is collinear and fixed. Open shells with no net spin were tried only on dangling bonds in a covalent crystal, or where some moments had turned over by themselves. Holes on separate anions were mostly tried only with parallel spins, so their net spin is undecided.", "known_error": "Against 60 measured levels of pairs, most of them in Si and none a deep one in an oxide, this method's HSE06 missed by 0.09 eV on average and by at most 0.42, so close levels or spins may be in the wrong order, and 14 of the 60 came out metastable or at or beyond a band's edge. Against 18 measured binding energies HSE06 missed by 0.21 eV on average and by at most 0.74, nearly always binding too strongly. Other functionals' values weren't checked against measurements. Levels in wide-gap oxides and nitrides are probably less sure, since they move with the share of exact exchange. The large cell moved about 95% of r²SCAN's levels and bindings by 0.09 eV or less, though it tends to move a layered host's further. Searching 61 defects again, with three times the random moves, found a lower state in HSE06 for 5 of them, by 0.2 to 0.5 eV, and at 7 of 183 stable charges.", "definitions": "The two parts are nearest neighbours of their kinds of site, and an interstitial lies beside its partner or on an atom beside it. A binding energy is the separate parts' energy less the pair's, so it's positive where they attract. At a fixed charge the parts share it in the cheapest way that their counted states allow, which may leave a hole (h⁺) or an electron (e⁻) to the crystal. At a given Fermi level each has its own stable charge, and electrons come and go at that level. A neutral defect is the lowest of its neutral state and its charged ones with their carriers given to the crystal, at the band's edge or self-trapped. Each charge has the lowest sites, shape and spin that were found for it, so a level may join states on unlike sites. Levels are thermodynamic. Stable charges, structures and unlabelled values are HSE06's. A level at or just beyond an edge is of a localised state, and may lie inside the real gap, above all where HSE06's is too narrow. Another functional's values are for the same charges, from its own valence band, and may lie outside its own gap. They're left out where no such state was obtained in it, or its lowest isn't counted. A state isn't counted if a carrier has over 30% of its weight spread on the far half of the atoms, so shallow, hydrogen-like levels are missing, and such a donor or acceptor shows as charged across the gap. Nor is one in which the host breaks down at an extreme charge, by joining its anions with more holes than the parts bring or by further atoms leaving their sites, though most that have a milder charge's shape do count, as do most pairs with v_O at +2. Such states weren't searched in full. A state's energy is its cell's less the perfect cell's, with its electrons exchanged at the valence band's top and no reservoir for its atoms. Its nearest atoms are in Å from its middle. An atom's moment is the spin in its share of the cell, which can be a neighbour's dangling bond's. A small v is a vacancy.", "notes_with_values_in_HSE06_unless_they_name_another_method": ["Some of these results are doubtful; see the notes after them."], "band_gap_eV": {"HSE06": 8.11, "PBE0": 8.86, "r2SCAN": 7.14}, "binding_energies": {"at_fixed_charge": [{"reaction": "Ge_Al(+1) + Zr_Al(+1) → Ge_Al–Zr_Al(+2)", "binding_eV": {"HSE06": -0.36, "PBE0": -0.36, "r2SCAN": -0.35, "r2SCAN_in_the_large_cell": -0.35}}, {"reaction": "Ge_Al(-1) + Zr_Al(+1) → Ge_Al–Zr_Al(0)", "binding_eV": {"HSE06": 1.5, "PBE0": 1.49, "r2SCAN": 1.55, "r2SCAN_in_the_large_cell": 1.57}}, {"reaction": "Ge_Al(-1) + Zr_Al(0) → Ge_Al–Zr_Al(-1)", "binding_eV": {"HSE06": 0.93, "PBE0": 0.92, "r2SCAN": 1.1, "r2SCAN_in_the_large_cell": 1.15}}, {"reaction": "Ge_Al(-1) + Zr_Al(-1) → Ge_Al–Zr_Al(-2)", "binding_eV": {"HSE06": 1.38, "PBE0": 1.38, "r2SCAN": 1.43, "r2SCAN_in_the_large_cell": 1.54}}, {"reaction": "Ge_Al(-2) + Zr_Al(-1) → Ge_Al–Zr_Al(-3)", "binding_eV": {"HSE06": 1.25, "PBE0": 1.25, "r2SCAN": 1.26, "r2SCAN_in_the_large_cell": 1.3}}, {"reaction": "Ge_Al(-3) + Zr_Al(-1) → Ge_Al–Zr_Al(-4)", "doubt": "Undecided, since in HSE06 it would move by +0.5 eV with the rearranged states that aren't counted.", "binding_eV": {"HSE06": 0.99, "PBE0": 0.99, "r2SCAN": 1.09, "r2SCAN_in_the_large_cell": 1.14}}], "by_fermi_level_in_HSE06": [{"fermi_level": "the valence band's top", "reaction": "Ge_Al(+1) + Zr_Al(+1) → Ge_Al–Zr_Al(+2)", "binding_eV": {"HSE06": -0.36}}, {"fermi_level": "mid-gap", "reaction": "Ge_Al(+1) + Zr_Al(+1) → Ge_Al–Zr_Al(+2)", "binding_eV": {"HSE06": -0.36}}, {"fermi_level": "the conduction band's bottom", "reaction": "Ge_Al(-3) + Zr_Al(-1) → Ge_Al–Zr_Al(-4)", "doubt": "Undecided, since in HSE06 it would move by +0.5 eV with the rearranged states that aren't counted.", "binding_eV": {"HSE06": 0.99}}], "between_neutral_defects_in_HSE06": {"binding_eV": {"HSE06": 2.37}, "with_their_carriers_in_the_crystal": []}, "further_apart_in_r2SCAN": {"charge": 2, "about": "Some pairings beyond nearest neighbours, on the nearest pair's kinds of site, each relaxed once at its spin, with no search. A negative energy means that it's bound more strongly.", "pairings": [{"sites_apart_Å": 3.85, "energy_above_the_nearest_pair_eV": {"r2SCAN": 0.05}}]}}, "stable_charges_in_HSE06": [2, 0, -1, -2, -3, -4], "charge_transition_levels": [{"transition": "(+2/0)", "above_valence_band_eV": {"HSE06": 4.67, "PBE0": 5.06, "r2SCAN": 3.86, "r2SCAN_in_the_large_cell": 3.85}, "below_conduction_band_in_HSE06_eV": 3.43}, {"transition": "(0/-1)", "above_valence_band_eV": {"HSE06": 6.71, "PBE0": 7.1, "r2SCAN": 5.86, "r2SCAN_in_the_large_cell": 5.83}, "below_conduction_band_in_HSE06_eV": 1.4}, {"transition": "(-1/-2)", "above_valence_band_eV": {"HSE06": 6.93, "PBE0": 7.31, "r2SCAN": 6.23, "r2SCAN_in_the_large_cell": 6.17}, "below_conduction_band_in_HSE06_eV": 1.18}, {"transition": "(-2/-3)", "above_valence_band_eV": {"HSE06": 7.93, "PBE0": 8.32, "r2SCAN": 7.16, "r2SCAN_in_the_large_cell": 7.22}, "below_conduction_band_in_HSE06_eV": 0.17}, {"transition": "(-3/-4)", "above_valence_band_eV": {"HSE06": 8.04, "PBE0": 8.42, "r2SCAN": 7.26, "r2SCAN_in_the_large_cell": 7.22}, "below_conduction_band_in_HSE06_eV": 0.07}], "levels_of_metastable_charges_between": [{"transition": "(+2/+1)", "above_valence_band_eV": {"HSE06": 5.25, "r2SCAN": 4.38}, "below_conduction_band_in_HSE06_eV": 2.86}, {"transition": "(+1/0)", "above_valence_band_eV": {"HSE06": 4.1, "r2SCAN": 3.34}, "below_conduction_band_in_HSE06_eV": 4.01}], "parts_alone": {"Ge_Al": {"stable_charges_in_HSE06": [1, -1, -3], "charge_transition_levels": [{"transition": "(+1/-1)", "above_valence_band_eV": {"HSE06": 5.6, "PBE0": 5.98, "r2SCAN": 4.81, "r2SCAN_in_the_large_cell": 4.81}, "below_conduction_band_in_HSE06_eV": 2.51}, {"transition": "(-1/-3)", "above_valence_band_eV": {"HSE06": 7.79, "PBE0": 8.18, "r2SCAN": 7.04, "r2SCAN_in_the_large_cell": 7.02}, "below_conduction_band_in_HSE06_eV": 0.31}], "levels_of_metastable_charges_between": [{"transition": "(+1/0)", "above_valence_band_eV": {"HSE06": 5.94, "PBE0": 6.32, "r2SCAN": 5.1, "r2SCAN_in_the_large_cell": 5.09}, "below_conduction_band_in_HSE06_eV": 2.17}, {"transition": "(0/-1)", "above_valence_band_eV": {"HSE06": 5.26, "PBE0": 5.64, "r2SCAN": 4.53, "r2SCAN_in_the_large_cell": 4.52}, "below_conduction_band_in_HSE06_eV": 2.84}, {"transition": "(-1/-2)", "above_valence_band_eV": {"HSE06": 7.81, "PBE0": 8.19, "r2SCAN": 6.99, "r2SCAN_in_the_large_cell": 6.98}, "below_conduction_band_in_HSE06_eV": 0.3}, {"transition": "(-2/-3)", "above_valence_band_eV": {"HSE06": 7.78, "PBE0": 8.16, "r2SCAN": 7.09, "r2SCAN_in_the_large_cell": 7.06}, "below_conduction_band_in_HSE06_eV": 0.33}]}, "Zr_Al": {"stable_charges_in_HSE06": [1, 0, -1], "charge_transition_levels": [{"transition": "(+1/0)", "above_valence_band_eV": {"HSE06": 6.14, "PBE0": 6.52, "r2SCAN": 5.41, "r2SCAN_in_the_large_cell": 5.41}, "below_conduction_band_in_HSE06_eV": 1.97}, {"transition": "(0/-1)", "above_valence_band_eV": {"HSE06": 7.37, "PBE0": 7.77, "r2SCAN": 6.57, "r2SCAN_in_the_large_cell": 6.56}, "below_conduction_band_in_HSE06_eV": 0.73}]}}, "states": [{"method": "HSE06", "charge": 2, "stable_for_fermi_levels_eV": [0.0, 4.67], "net_spin_μB": 0, "structure": "One Ge lies on a 6-fold site of Al, with 6 O at 1.84 to 1.95 Å. One Zr lies on a 6-fold site of Al, with 6 O at 1.95 to 2.19 Å. Those two atoms are 3.66 Å apart.", "energy_eV": {"HSE06": -7407.964}, "of_which_Kumagai_Oba_correction_eV": 1.078, "nearest_atoms": ["Ge 0.00 -1.39 -1.19", "Zr 0.00 1.39 1.19", "O 0.90 -2.75 -0.33", "O -1.64 -1.48 -0.34", "O 0.79 0.07 -0.36", "O -0.74 -2.63 -2.48", "O 1.46 -1.40 -2.48", "O -0.71 -0.12 -2.48", "O -0.84 3.02 1.88", "O 1.84 1.26 1.87", "O -1.00 -0.17 1.86", "O 0.72 2.68 -0.36", "O -1.49 1.33 -0.36"], "next_state_found": {"method": "HSE06", "higher_by_eV": {"HSE06": 0.07}, "net_spin_μB": 0, "structure": "One Ge lies on a 6-fold site of Al, with 6 O at 1.82 to 1.97 Å. One Zr lies on a 6-fold site of Al, with 6 O at 1.97 to 2.14 Å. Those two atoms are 3.49 Å apart."}}, {"method": "HSE06", "charge": 1, "stable_for_fermi_levels_eV": null, "net_spin_μB": 1, "structure": "One Ge lies on a 6-fold site of Al, with 6 O at 1.82 to 2.34 Å. One Zr lies on a 6-fold site of Al, with 6 O at 2.04 to 2.08 Å. Those two atoms are 2.74 Å apart. Its largest moments, in μB, are 0.37 on Ge, 0.12 on O, 0.12 on O and 0.12 on O.", "energy_eV": {"HSE06": -7402.718}, "of_which_Kumagai_Oba_correction_eV": 0.384}, {"method": "HSE06", "charge": 0, "stable_for_fermi_levels_eV": [4.67, 6.71], "net_spin_μB": 0, "structure": "One Ge lies on a 6-fold site of Al, with 3 O at 1.86 Å. One Zr lies 0.33 Å from a 6-fold site of Al, with 6 O at 2.04 to 2.14 Å and 1 Ge at 2.55 Å. Those two atoms are 2.55 Å apart.", "energy_eV": {"HSE06": -7398.622}, "of_which_Kumagai_Oba_correction_eV": 0, "nearest_atoms": ["Ge 0.00 0.00 1.27", "Zr 0.00 0.00 -1.27", "O -0.96 -1.43 1.97", "O -0.76 1.55 1.97", "O 1.72 -0.12 1.97", "O 0.90 1.62 -0.41", "O 0.95 -1.59 -0.41", "O -1.85 -0.03 -0.41", "O 1.76 0.14 -2.47", "O -1.00 1.46 -2.47", "O -0.76 -1.60 -2.47"]}, {"method": "HSE06", "charge": -1, "stable_for_fermi_levels_eV": [6.71, 6.93], "net_spin_μB": 1, "structure": "One Ge lies 0.46 Å from a 6-fold site of Al, with 3 O at 2.00 to 2.01 Å. One Zr lies 0.43 Å from a 6-fold site of Al, with 6 O at 2.01 to 2.18 Å. Those two atoms are 2.68 Å apart. Its largest moments, in μB, are 0.40 on Ge and 0.19 on Zr.", "energy_eV": {"HSE06": -7391.916}, "of_which_Kumagai_Oba_correction_eV": -0.045, "nearest_atoms": ["Ge 0.00 0.00 -1.34", "Zr 0.00 0.00 1.34", "O -1.09 1.63 -1.74", "O 1.96 0.13 -1.74", "O -0.87 -1.76 -1.74", "O 0.91 -1.61 0.54", "O 0.94 1.59 0.54", "O -1.85 0.02 0.54", "O -1.01 -1.45 2.62", "O 1.76 -0.15 2.62", "O -0.75 1.60 2.62"]}, {"method": "HSE06", "charge": -2, "stable_for_fermi_levels_eV": [6.93, 7.93], "net_spin_μB": 0, "structure": "One Ge lies 0.63 Å from a 6-fold site of Al, with 3 O at 2.03 Å and 1 Al at 2.47 Å. One Zr lies 0.54 Å from a 6-fold site of Al, with 6 O at 1.99 to 2.23 Å. Those two atoms are 2.74 Å apart. Of the host's other atoms, these have drawn apart: Al–O from 1.97 to 2.59 Å, Al–O from 1.97 to 2.59 Å and Al–O from 1.97 to 2.59 Å.", "energy_eV": {"HSE06": -7384.989}, "of_which_Kumagai_Oba_correction_eV": 0.178, "nearest_atoms": ["Ge 0.00 0.00 1.37", "Zr 0.00 0.00 -1.37", "O -1.87 -0.02 -0.68", "O 0.92 1.63 -0.68", "O 0.95 -1.61 -0.68", "O 2.02 -0.13 1.58", "O -1.12 -1.68 1.58", "O -0.90 1.81 1.58", "O -1.00 1.44 -2.74", "O -0.75 -1.59 -2.74", "O 1.75 0.15 -2.74", "Al 0.00 0.00 3.84"], "next_state_found": {"method": "HSE06", "higher_by_eV": {"HSE06": 0.27}, "net_spin_μB": 0, "structure": "One Ge lies 0.96 Å from a 6-fold site of Al, with 3 O at 2.01 to 2.05 Å and 1 Al at 2.56 Å. One Zr lies 0.41 Å from a 6-fold site of Al, with 7 O at 1.91 to 2.86 Å. Those two atoms are 2.64 Å apart."}}, {"method": "HSE06", "charge": -3, "stable_for_fermi_levels_eV": [7.93, 8.04], "net_spin_μB": 1, "structure": "One Ge lies 0.83 Å from a 6-fold site of Al, with 3 O at 2.05 to 2.10 Å, 1 Al at 2.45 Å and 1 Zr at 2.56 Å. One Zr lies 0.37 Å from a 6-fold site of Al, with 6 O at 1.93 to 2.40 Å. Those two atoms are 2.56 Å apart. Its largest moments, in μB, are 0.56 on Zr and 0.12 on Ge.", "energy_eV": {"HSE06": -7377.056}, "of_which_Kumagai_Oba_correction_eV": 0.809, "nearest_atoms": ["Ge 0.97 0.54 0.65", "Zr -0.97 -0.54 -0.65", "O -0.40 0.83 -1.89", "O 0.22 2.45 0.69", "O 0.06 -1.26 1.00", "O 3.06 0.49 0.66", "O -0.42 -2.42 -1.50", "O -2.12 0.57 0.80", "O -3.03 -0.59 -1.53", "O -2.11 -2.11 0.76", "Al 1.13 0.59 3.09"], "next_state_found": {"method": "HSE06", "higher_by_eV": {"HSE06": 0.12}, "net_spin_μB": 1, "structure": "One Ge lies 0.53 Å from a 6-fold site of Al, with 3 O at 2.05 to 2.07 Å and 1 Al at 2.41 Å. One Zr lies 0.49 Å from a 6-fold site of Al, with 6 O at 2.06 to 2.26 Å. Those two atoms are 2.70 Å apart. Of the host's other atoms, these have drawn apart: Al–O from 1.97 to 2.75 Å, Al–O from 1.97 to 2.75 Å and Al–O from 1.97 to 2.74 Å. Its largest moments, in μB, are 0.62 on Zr."}}, {"method": "HSE06", "charge": -4, "stable_for_fermi_levels_eV": [8.04, 8.11], "net_spin_μB": 0, "structure": "One Ge lies 0.80 Å from a 6-fold site of Al, with 3 O at 2.01 to 2.43 Å, 2 Al at 2.37 to 2.52 Å and 1 Zr at 2.43 Å. One Zr lies 0.34 Å from a 6-fold site of Al, with 6 O at 1.95 to 2.37 Å and 1 Ge at 2.43 Å. Those two atoms are 2.43 Å apart. Of the host's other atoms, these have drawn apart: O–Al from 1.97 to 2.68 Å, Al–O from 1.97 to 2.60 Å and Al–O from 1.97 to 2.64 Å.", "energy_eV": {"HSE06": -7369.016}, "of_which_Kumagai_Oba_correction_eV": 1.676, "nearest_atoms": ["Ge 0.04 -1.08 0.57", "Zr -0.04 1.08 -0.57", "O 0.73 -0.07 -1.94", "O 1.97 -1.63 0.60", "O -1.25 0.53 1.00", "O 1.46 1.69 0.85", "O -1.97 1.48 -1.48", "O 0.89 2.85 -1.52", "Al -0.13 -1.32 2.92", "O -0.91 2.82 0.78", "O -1.30 -3.09 0.70", "Al 2.12 0.07 1.42"], "next_state_found": {"method": "HSE06", "higher_by_eV": {"HSE06": 0.19}, "net_spin_μB": 0, "structure": "One Zr lies on a 6-fold site of Al, with 6 O at 2.04 to 2.24 Å and 1 Ge at 2.46 Å. One Ge lies 0.79 Å from a 6-fold site of Al, with 3 O at 2.02 to 2.50 Å, 1 Al at 2.42 Å and 1 Zr at 2.46 Å. Those two atoms are 2.46 Å apart. Of the host's other atoms, these have drawn apart: Al–O from 1.97 to 2.63 Å and Al–O from 1.97 to 2.66 Å."}}, {"method": "HSE06", "charge": -5, "stable_for_fermi_levels_eV": null, "net_spin_μB": 1, "structure": "One Ge lies 0.78 Å from a 6-fold site of Al, with 4 O at 2.07 to 2.63 Å, 2 Al at 2.50 Å and 1 Zr at 2.52 Å. One Zr lies on a 6-fold site of Al, with 6 O at 2.16 to 2.24 Å, 1 Ge at 2.52 Å and 2 Al at 2.60 to 2.72 Å. Those two atoms are 2.52 Å apart. Of the host's other atoms, these have drawn apart: Al–O from 1.97 to 2.71 Å, Al–O from 1.97 to 2.73 Å and Al–O from 1.97 to 2.66 Å. Its largest moments, in μB, are 0.57 on Zr and 0.11 on Al.", "energy_eV": {"HSE06": -7360.432}, "of_which_Kumagai_Oba_correction_eV": 2.98}], "search": {"charges_tried": [-6, -5, -4, -3, -2, -1, 0, 1, 2], "r2SCAN_relaxations_in_the_small_cell": 439, "r2SCAN_relaxations_in_the_main_cell": 69, "HSE06_relaxations": 34}, "host_crystal": {"lattice": "relaxed in r²SCAN", "primitive_cell_Å": ["-4.7587 0.0000 0.0000", "2.3794 -4.1212 0.0000", "-2.3794 1.3737 4.3315"], "atoms_Å": ["Al -4.7587 0.0000 1.9243", "Al 0.0000 -2.7474 2.4072", "Al -2.3794 -1.3737 0.2415", "Al -2.3794 -1.3737 4.0901", "O -3.3008 0.0000 3.2487", "O -1.4579 -2.7474 1.0829", "O -3.1083 -2.8586 3.2487", "O -1.6504 0.1112 1.0829", "O -0.7289 -1.2626 3.2487", "O -4.0298 -1.4849 1.0829"], "static_permittivity_in_r2SCAN_xx_yy_zz": [9.3, 9.3, 11.3], "supercells": {"small": {"atoms": 80, "nearest_image_Å": 9.5}, "main": {"atoms": 190, "nearest_image_Å": 12.7, "matrix": [[-2, -3, -1], [0, 2, -1], [3, 0, -1]], "k_point": [0.23, -0.23, -0.25]}, "large": {"atoms": 380, "nearest_image_Å": 16.1}}}, "notes_on_the_results": {"notes_with_values_in_HSE06_unless_they_name_another_method": ["Ge_Al–Zr_Al(-3) has more electrons than such parts usually hold, near the conduction band, so some may be the host's own.", "Ge_Al–Zr_Al(-4) has more electrons than such parts usually hold, near the conduction band, so some may be the host's own.", "Ge_Al–Zr_Al(-4) fits a point charge poorly, so its correction may be off by 0.2 eV, by a rough estimate.", "Ge_Al–Zr_Al(-6) has a state in which atoms of the host have left their sites, which isn't counted, whether the host or a guest holds the further electrons. It would lie under the more positive charges for a Fermi level above 8.03 eV.", "Ge_Al–Zr_Al(-4) has a state in which atoms of the host have left their sites, which isn't counted, whether the host or a guest holds the further electrons. It would lie under the more positive charges for a Fermi level above 7.75 eV. The state that is given lies 0.47 eV above it.", "Ge_Al(-3) has more electrons than such parts usually hold, near the conduction band, so some may be the host's own.", "Zr_Al(-3) has a state in which atoms of the host have left their sites to take the further electrons, which isn't counted. It would lie under the more positive charges for a Fermi level above 8.06 eV.", "Zr_Al(-2) has a state in which atoms of the host have left their sites to take the further electrons, which isn't counted. It would lie under the more positive charges for a Fermi level above 8.03 eV."]}, "run_times": ["search of many r²SCAN relaxations, four at a time, in the small cell, 13 runs (80 atoms): 401 to 1,127 s each on 16 vCPUs (AMD EPYC).", "r²SCAN relaxation, in the main cell, 71 runs: 32 to 272 s each on 8 vCPUs (AMD EPYC, Intel Xeon).", "HSE06 band edges, in the primitive cell (10 atoms): 9 s on 32 vCPUs (AMD EPYC).", "r²SCAN band edges, in the primitive cell, 2 runs (10 atoms): 8 to 29 s each on 32 vCPUs (AMD EPYC).", "HSE06 relaxation, in the main cell, 35 runs: 5 to 19 s each on one H100.", "r²SCAN relaxation, in the large cell: 32 s on 32 vCPUs (AMD EPYC).", "r²SCAN relaxation, in the large cell, 6 runs: 6 to 10 s each on one H100.", "PBE0 relaxation, in the main cell, 7 runs: 5 to 9 s each on one H100.", "PBE0 band edges, in the primitive cell (10 atoms): 10 s on 32 vCPUs (AMD EPYC)."]}